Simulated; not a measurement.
{"formula": "LiLaBi", "space_group": "P6_3/mmc", "property": "optical response and colour of a metal", "method": {"name": "r²SCAN+rVV10", "program": "dft", "known_error": "In our tests on 21 metals, its reflectance near 633 nm missed the measured one by 4 percentage points in the median, but by 19 to 28 in copper, TiN and AuAl₂, and in an earlier test by 38 in VN."}, "notes": ["The spectrum is that of independent particles, without local fields or spin–orbit coupling. The free electrons' damping isn't calculated, but taken as 0.1 eV. The transitions between bands are smeared by 0.1 eV, and their lifetimes, which would smooth peaks and dips, are left out.", "A reflectance is a flat surface's at normal incidence, and the colour is that of its mirror reflection in daylight. They and ε are means over polarisations. The film is free-standing and has that mean ε, and the sunlight is AM1.5G. The sphere is far smaller than the wavelength, and a value for a range is a mean over photon energy. The dip is the lowest clear local minimum from 390 to 750 nm, and its place is only rough.", "r²SCAN+rVV10 misplaces the f levels of La, so the transitions from or to them are unreliable.", "The lowest plasmon is taken as the first energy at which ε₁ rises through zero with an ε₂ under 2, or under 5 if that zero is sharp. The strongest peak of energy loss can lie far higher. Over 8 eV ε₁ often grazes zero, so the plasmon can be many eV wide, and another zero could have counted. Its energy hasn't been tested against measurement."], "values": {"unscreened_plasma_energy_of_free_electrons_eV": 2.62, "least_unscreened_plasma_energy_over_polarisations_eV": 2.22, "polarisation_of_plasmon_and_onset": "along c", "lowest_plasmon_eV": 12.79, "interband_onset_eV": null, "reflectance_percent": {"450 nm": 39, "550 nm": 44, "633 nm": 35, "650 nm": 33}, "permittivity_at_633_nm": {"ε1": 12, "ε2": 7.1}, "dip_in_reflectance": {"wavelength_nm": 420, "reflectance_percent": 38}, "interband_ε2": {"0.5 eV": 21, "0.75 eV": 21, "1 eV": 20, "1.25 eV": 15, "1.5 eV": 7.0, "2 eV": 8.1, "3 eV": 11, "5 eV": 13}, "colour_CIELAB": {"L*": 71, "a*": -6, "b*": 2, "C*": 6}, "sunlight_absorbed_by_an_opaque_piece_percent": 58, "daylight_through_a_10_nm_film_percent": 31, "width_of_hyperbolic_range_eV": 0.0, "absorption_of_a_small_sphere_in_water_um2_per_um3": {"400 to 700 nm": 12, "700 to 1350 nm": 9.0}, "mean_interband_ε2_from_800_to_2500_nm": 17}, "structure": {"cell": {"a": 4.816, "c": 8.036}, "sites": [["Li", "2c", "1/3", "2/3", 0.25], ["La", "2a", 0, 0, 0], ["Bi", "2d", "1/3", "2/3", 0.75]], "relaxed_in": "r²SCAN+rVV10", "starting_structure": "a calculated one from the Alexandria database"}, "ground_state": {"method": "r²SCAN+rVV10", "program": "dft", "energy_above_hull_meV_per_atom": 0, "magnetic_order": "none"}, "notes_on_the_results": {"notes": ["The free electrons' plasma energy is 2.62 eV (2.2 across c and 3.3 along c). The plasmon is given for light polarised along c, where the crystal conducts best. That polarisation's ε₁ first rises through zero at 0.56 eV, but with an ε₂ of 18 that is too damped to count as a plasmon. The lowest zero that is sharp, or has little loss, is the plasmon at 12.79 eV.", "Up to 8 eV, the mean ε₂ of the transitions between bands has local peaks of 15 at 2.3 eV and 14 at 5.0 eV. For light polarised along c, the ε₂ of the transitions between bands is already over 1 at 0.3 eV, the lowest energy that is looked at, so no onset is given. A clear window, in which it stays under 1 just above the plasmon, is looked for only where the plasmon lies under 5 eV.", "At 633 nm, depending on the polarisation, it reflects 34% across c and 37% along c, a contrast of 3 points.", "Between 0.5 and 5 eV, a small sphere of it in water absorbs with its most prominent peak at 1.48 eV, where its cross-section for each volume is 14 μm² per μm³ and ε is −1.1 + 7.9i for the polarisation that absorbs most. By 5 eV that cross-section has risen further, to 35. The sphere's plasmon needs ε₁ near −3.5 and a small ε₂.", "From 1.13 eV to 1.52 eV, ε₁ is negative for one polarisation and positive for another, and that is the widest of several such stretches. But to count as hyperbolic it has to be larger in size than ε₂ in both, and no such range is 0.05 eV wide. Within that stretch it comes nearest at 1.43 eV, where ε is 2.1 + 8.1i across c and −2.4 + 9.5i along c."]}, "run_times": {"this_property": ["r²SCAN+rVV10 single point with independent-particle optics (6 atoms, 486 k-points, 100 bands, k·p interpolation between the k-points): 41 s on 4 vCPUs (Intel Xeon)."]}}